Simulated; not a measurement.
{"material": "amorphous SiO₂/largely crystalline HfO₂ with an oxide layer of 75% Al and 25% Lu", "family": "dipole layers between amorphous silica and largely crystalline hafnia", "design": {"dopant": "Al", "codopant": "Lu", "share": 25}, "added_cations_1e14_per_cm2": {"Al": 5.44, "Lu": 1.81}, "method": "Learned potentials made this structure. NEP89 quenched the two films, and PET-MAD relaxed them, and then, with every mass set to 25 u, melted the middle of the stack at 5000 K, held it at 3200 K for 4.5 ps, cooled it to 1400 K in 9 ps and then to 100 K, and relaxed it. r²SCAN at 500 eV (PAW, Γ point, dipole correction) then relaxed it for up to 12 steps, towards 0.12 eV/Å. Atoms tagged 0 stayed where the potentials put them, and those tagged 2 moved as one body. The undoped stacks' and crystalline oxides' values were calculated beforehand in the DFT code, with the same PAW files. A threshold shift is the vacuum step of a blank, which is the same stack with a layer of HfO₂, less this stack's.", "check_against_measurements": "This method missed its check: for six elements, differences between mean shifts were 0.32 V off, where 0.25 was allowed and predicting no change gives 0.44. That supports a large change's direction, and not its size. The other quantities are unchecked. Measured with Al alone, in other stacks: +40 mV for each 10¹⁴/cm² (Suarez-Segovia et al., IEEE Electron Device Letters), and +0.12 V for 0.56 nm of its oxide (Zheng et al., IEEE Transactions on Electron Devices, 2022). No measured shift was compared for Lu.", "limits": "There is no silicon channel, gate metal or fixed charge, and the layer was put at the interface by hand. The potentials have no explicit long-range electrostatics. PET-MAD's energies favour large dipoles more than r²SCAN's do, so it probably exaggerates differences between layers. The slab's free faces can set its gap. The melt's height is fixed by an assumed volume for each oxide, which the added thickness mostly repeats.", "note": "This is one small glass. Its step scatters from glass to glass by 0.6 to 1.2 V, depending on the layer, so only the mean of many is a prediction. A state's shares are as the DFT code divides it among the atoms, and another division would give other shares.", "zero_of_the_shifts": "The blank only adds HfO₂ to HfO₂, which should shift nothing, yet its vacuum step lies 0.26 ± 0.05 V from that of the stack with no layer, for an unknown cause. So the zero of these shifts is unsure by about that much, and those from the blank were mostly more negative than the measured ones. This layer's mean shift is negative from the blank and positive from the stack with no layer, so the calculation doesn't show which way it moves a threshold.", "threshold_shift_of_all_cells_V": {"mean": -0.041, "standard_error": 0.077, "cells": 127, "mean_from_the_stack_with_no_layer": 0.223}, "r2SCAN": {"vacuum_step_hafnia_less_silica_eV": -0.675, "slab_gap_eV": 4.242, "highest_filled_state_shares": {"Si": 0.0, "O": 0.95, "Hf": 0.05, "Al": 0.0, "Lu": 0.0}, "lowest_empty_state_shares": {"Si": 0.01, "O": 0.43, "Hf": 0.54, "Al": 0.01, "Lu": 0.01}, "threshold_shift_V": -1.19, "largest_force_left_eV_per_angstrom": 0.744, "dopants": {"Al": {"effective_coordination_number": 4.4, "oxygen_bond_angstrom": 1.802, "share_of_its_oxygens_on_Si": 0.24, "share_of_its_oxygens_on_Hf": 0.67}, "Lu": {"effective_coordination_number": 4.64, "oxygen_bond_angstrom": 2.151, "share_of_its_oxygens_on_Si": 0.56, "share_of_its_oxygens_on_Hf": 0.44}}, "Si_O_Si_bridges": 40, "oxygens_on_one_Si": 16, "O_O_bonds": 0}, "structure_from_the_learned_potentials": {"cell_angstrom": [10.5, 10.5, 29.0], "elements": "Si O O O O Si O Si O O O O O O O O Si O O O O Si Si O Si Si Si Si O O O O O O O O O Si O O O Si Si O O O Si O Si Si Si Si O O Si O O O O O O O Si Si O O Si Si O Si O O O O O O O Hf O O O O O O Hf Hf Hf Hf Hf Hf Hf O O Hf Hf Hf Hf Hf Hf Hf Hf Hf Hf O O O O O Hf O O O Hf O O Hf O O O O O O O O O O O O O Hf O O Hf O O O O O Hf O O O O O Al O Al Al O O Al O O Lu O O O O O O Al O Al Lu", "tags": "00000110011001011111111110001000100000011011111001110100100101001111111022111212111212111222212111111221221221112122111222122212221122221112211211111111111111111111", "positions_angstrom": [[9.438, 1.567, 7.538], [3.667, 6.087, 7.697], [10.252, 8.343, 5.918], [7.912, 2.169, 7.691], [0.241, 3.894, 8.819], [10.219, 9.882, 14.908], [5.733, 8.776, 16.147], [0.986, 3.529, 7.446], [6.335, 0.138, 7.452], [6.601, 4.742, 15.412], [3.979, 2.266, 11.209], [3.45, 8.221, 9.221], [4.907, 9.695, 5.561], [9.359, 5.746, 16.635], [9.073, 8.654, 8.417], [1.404, 1.652, 11.172], [0.936, 5.476, 12.687], [3.441, 1.119, 16.149], [0.162, 5.192, 11.287], [1.66, 6.405, 15.801], [0.659, 6.96, 13.375], [6.117, 7.182, 10.899], [4.931, 9.896, 12.183], [2.499, 5.348, 12.476], [9.908, 4.828, 9.88], [6.342, 1.71, 7.808], [2.511, 9.424, 8.631], [1.383, 8.343, 6.121], [10.374, 9.75, 13.302], [2.467, 2.821, 7.568], [5.47, 8.047, 7.501], [5.261, 2.635, 6.992], [3.382, 10.374, 12.012], [9.355, 0.16, 6.757], [1.267, 4.969, 6.772], [10.402, 2.577, 6.682], [9.43, 6.233, 9.158], [3.481, 10.419, 5.972], [10.253, 1.352, 8.932], [1.616, 10.142, 9.734], [5.259, 6.472, 9.72], [2.72, 5.62, 6.451], [7.684, 10.491, 18.38], [8.558, 4.04, 10.372], [5.867, 1.949, 9.32], [2.937, 8.106, 14.169], [2.798, 1.444, 12.0], [7.583, 8.795, 6.172], [6.082, 9.27, 6.637], [5.523, 1.93, 10.872], [1.482, 7.563, 14.638], [8.98, 7.694, 9.713], [2.229, 6.995, 5.687], [9.704, 0.156, 11.02], [9.071, 9.065, 6.828], [2.196, 9.582, 5.402], [5.872, 0.436, 11.409], [1.453, 8.596, 7.727], [3.56, 4.339, 5.784], [5.106, 8.374, 11.533], [3.37, 10.364, 7.613], [9.746, 8.167, 11.068], [4.518, 7.212, 8.51], [3.714, 2.834, 6.471], [7.887, 9.377, 12.685], [7.987, 4.604, 13.055], [9.358, 9.46, 12.05], [7.988, 3.485, 11.788], [2.589, 1.867, 13.512], [0.479, 0.713, 10.22], [6.475, 2.997, 11.616], [3.457, 1.497, 5.541], [0.336, 9.776, 21.571], [3.84, 2.002, 21.779], [5.964, 5.843, 19.448], [0.015, 0.82, 15.6], [5.797, 3.34, 19.988], [7.339, 0.529, 23.16], [7.215, 6.598, 17.341], [7.335, 9.775, 21.573], [9.316, 0.324, 18.47], [3.498, 8.737, 17.6], [2.025, 3.305, 19.754], [5.587, 6.936, 23.591], [5.905, 2.248, 18.323], [3.838, 0.528, 23.159], [0.122, 4.275, 19.509], [9.355, 1.775, 16.85], [2.187, 7.093, 17.903], [2.087, 8.367, 22.056], [9.088, 3.12, 22.076], [9.086, 4.494, 23.545], [2.088, 1.679, 23.595], [7.126, 8.852, 14.539], [5.587, 8.366, 22.055], [0.314, 9.631, 19.444], [0.494, 4.649, 16.195], [2.526, 2.184, 17.985], [5.618, 7.647, 17.905], [4.26, 4.867, 19.454], [3.666, 9.828, 19.438], [7.336, 5.786, 23.17], [3.836, 5.786, 23.17], [5.212, 8.59, 19.668], [9.086, 6.935, 23.591], [5.586, 9.74, 23.523], [1.707, 0.484, 18.757], [2.085, 4.494, 23.544], [5.588, 3.118, 22.076], [4.096, 3.82, 15.003], [4.198, 3.489, 17.941], [4.196, 1.112, 18.716], [0.337, 5.785, 23.169], [7.331, 3.812, 17.948], [3.835, 4.526, 21.59], [0.338, 0.529, 23.159], [1.837, 3.115, 16.217], [9.015, 2.488, 12.554], [0.86, 8.838, 15.426], [0.336, 4.527, 21.589], [5.587, 4.494, 23.544], [7.338, 4.528, 21.589], [2.057, 8.637, 19.911], [0.337, 2.004, 21.78], [9.09, 9.739, 23.524], [2.086, 6.935, 23.589], [1.007, 5.377, 18.017], [3.837, 7.25, 21.774], [0.336, 7.249, 21.772], [9.087, 8.365, 22.056], [0.361, 8.12, 17.983], [7.492, 8.916, 18.117], [2.089, 3.118, 22.076], [9.088, 1.678, 23.598], [7.337, 7.249, 21.773], [7.339, 2.004, 21.781], [8.942, 3.321, 20.026], [0.017, 3.012, 17.858], [8.95, 7.31, 18.234], [5.59, 1.678, 23.598], [2.088, 9.741, 23.524], [2.888, 6.246, 19.472], [9.252, 8.436, 19.942], [3.832, 9.774, 21.571], [4.829, 5.158, 15.721], [0.326, 4.498, 13.905], [7.737, 5.013, 16.684], [7.444, 4.587, 19.718], [6.685, 0.718, 19.383], [5.049, 6.312, 14.397], [6.718, 5.718, 13.823], [9.181, 3.364, 15.572], [7.676, 7.08, 14.294], [3.896, 9.635, 15.539], [6.082, 6.137, 12.108], [5.286, 9.741, 13.761], [8.744, 9.522, 15.457], [8.953, 5.708, 19.399], [7.429, 7.718, 10.203], [4.3, 6.15, 17.18], [9.296, 3.613, 13.848], [7.396, 1.094, 17.082], [3.06, 2.489, 15.053], [3.939, 6.752, 12.788]]}, "structure_after_r2SCAN": {"cell_angstrom": [10.5, 10.5, 29.0], "elements": "Si O O O O Si O Si O O O O O O O O Si O O O O Si Si O Si Si Si Si O O O O O O O O O Si O O O Si Si O O O Si O Si Si Si Si O O Si O O O O O O O Si Si O O Si Si O Si O O O O O O O Hf O O O O O O Hf Hf Hf Hf Hf Hf Hf O O Hf Hf Hf Hf Hf Hf Hf Hf Hf Hf O O O O O Hf O O O Hf O O Hf O O O O O O O O O O O O O Hf O O Hf O O O O O Hf O O O O O Al O Al Al O O Al O O Lu O O O O O O Al O Al Lu", "tags": "00000110011001011111111110001000100000011011111001110100100101001111111022111212111212111222212111111221221221112122111222122212221122221112211211111111111111111111", "positions_angstrom": [[9.438, 1.567, 7.538], [3.667, 6.087, 7.697], [10.252, 8.343, 5.918], [7.912, 2.169, 7.691], [0.241, 3.894, 8.819], [10.506, 9.54, 14.878], [5.96, 8.341, 16.066], [0.986, 3.529, 7.446], [6.335, 0.138, 7.452], [7.017, 4.383, 15.207], [4.065, 2.141, 11.191], [3.45, 8.221, 9.221], [4.907, 9.695, 5.561], [9.711, 5.357, 16.402], [9.073, 8.654, 8.417], [1.477, 1.612, 11.176], [1.044, 5.27, 12.573], [3.328, 0.561, 16.022], [0.149, 5.135, 11.241], [1.926, 6.068, 15.703], [0.875, 6.731, 13.329], [6.209, 7.105, 10.862], [4.996, 9.747, 12.224], [2.571, 5.039, 12.241], [9.886, 4.814, 9.846], [6.342, 1.71, 7.808], [2.511, 9.424, 8.631], [1.383, 8.343, 6.121], [10.618, 9.596, 13.252], [2.467, 2.821, 7.568], [5.47, 8.047, 7.501], [5.261, 2.635, 6.992], [3.449, 10.264, 12.06], [9.355, 0.16, 6.757], [1.267, 4.969, 6.772], [10.402, 2.577, 6.682], [9.43, 6.233, 9.158], [3.481, 10.419, 5.972], [10.253, 1.352, 8.932], [1.644, 10.144, 9.732], [5.291, 6.456, 9.686], [2.72, 5.62, 6.451], [7.993, 9.854, 18.21], [8.564, 3.959, 10.273], [5.893, 1.89, 9.325], [3.288, 7.628, 14.067], [2.878, 1.344, 11.984], [7.583, 8.795, 6.172], [6.082, 9.27, 6.637], [5.604, 1.781, 10.881], [1.788, 7.241, 14.565], [9.016, 7.697, 9.711], [2.229, 6.995, 5.687], [9.787, 0.084, 11.006], [9.071, 9.065, 6.828], [2.196, 9.582, 5.402], [5.909, 0.261, 11.363], [1.453, 8.596, 7.727], [3.56, 4.339, 5.784], [5.182, 8.212, 11.596], [3.37, 10.364, 7.613], [9.821, 8.102, 11.055], [4.518, 7.212, 8.51], [3.714, 2.834, 6.471], [8.081, 9.37, 12.741], [8.219, 4.428, 12.93], [9.526, 9.394, 12.062], [8.111, 3.315, 11.688], [2.708, 1.845, 13.473], [0.516, 0.717, 10.213], [6.59, 2.811, 11.634], [3.457, 1.497, 5.541], [0.732, 9.079, 21.385], [4.237, 1.305, 21.593], [6.368, 5.12, 19.323], [0.042, 0.472, 15.624], [6.248, 2.642, 19.765], [7.735, -0.168, 22.974], [7.558, 5.94, 17.248], [7.731, 9.078, 21.386], [9.587, -0.193, 18.37], [3.767, 8.11, 17.443], [2.372, 2.681, 19.642], [5.983, 6.239, 23.404], [6.168, 1.578, 18.091], [4.235, -0.169, 22.972], [0.501, 3.676, 19.347], [9.453, 1.497, 16.901], [2.436, 6.598, 17.908], [2.483, 7.67, 21.869], [9.484, 2.423, 21.889], [9.482, 3.797, 23.358], [2.485, 0.982, 23.409], [7.348, 8.709, 14.53], [5.984, 7.669, 21.869], [0.614, 9.083, 19.27], [0.866, 4.265, 15.993], [2.786, 1.599, 17.837], [5.96, 7.024, 17.66], [4.637, 4.239, 19.33], [4.012, 9.189, 19.266], [7.733, 5.089, 22.984], [4.233, 5.09, 22.983], [5.53, 7.907, 19.443], [9.483, 6.238, 23.404], [5.982, 9.044, 23.336], [2.079, -0.1, 18.755], [2.481, 3.797, 23.358], [5.985, 2.421, 21.89], [4.912, 2.741, 15.262], [4.477, 2.819, 17.908], [4.531, 0.384, 18.345], [0.733, 5.088, 22.982], [7.853, 3.06, 17.63], [4.232, 3.829, 21.404], [0.734, -0.168, 22.972], [2.35, 2.937, 16.103], [9.171, 2.305, 12.379], [1.346, 8.647, 15.268], [0.732, 3.83, 21.403], [5.983, 3.797, 23.358], [7.734, 3.831, 21.403], [2.379, 7.95, 19.685], [0.734, 1.308, 21.594], [9.486, 9.042, 23.337], [2.482, 6.238, 23.402], [1.223, 4.912, 17.89], [4.234, 6.553, 21.587], [0.733, 6.552, 21.586], [9.484, 7.668, 21.869], [0.648, 7.662, 17.775], [7.861, 8.279, 17.949], [2.486, 2.421, 21.889], [9.485, 0.981, 23.411], [7.733, 6.552, 21.586], [7.736, 1.307, 21.595], [9.34, 2.644, 19.805], [0.523, 2.399, 17.709], [9.294, 6.696, 18.066], [5.986, 0.982, 23.411], [2.485, 9.044, 23.338], [3.226, 5.562, 19.319], [9.635, 7.785, 19.786], [4.229, 9.078, 21.384], [5.258, 4.364, 15.613], [0.506, 4.243, 13.764], [8.178, 4.441, 16.465], [7.821, 3.906, 19.544], [6.956, 0.056, 19.196], [5.046, 5.274, 14.099], [6.836, 5.369, 13.655], [9.473, 3.018, 15.453], [7.457, 6.918, 14.091], [4.048, 9.151, 15.502], [6.262, 5.931, 11.935], [5.425, 9.62, 13.786], [9.165, 8.794, 15.378], [9.288, 5.039, 19.202], [7.462, 7.77, 10.182], [4.765, 5.458, 16.989], [9.48, 3.348, 13.729], [7.644, 0.385, 16.877], [3.418, 2.01, 15.024], [4.116, 6.298, 12.61]]}, "run_times": ["melt and quench of 2 cells with the learned potential PET-MAD, 64 runs (164 atoms): 2,126 to 6,002 s each on 4 vCPUs (AMD EPYC, Intel Xeon).", "r²SCAN relaxation, 128 runs (164 atoms): 113 to 1,000 s each on 16 vCPUs (AMD EPYC, Intel Xeon).", "HSE06 single point, 4 runs (164 atoms): 379 to 558 s each on 16 vCPUs (AMD EPYC)."]}